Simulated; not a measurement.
{"formula": "Cu2CdGeTeS3", "space_group": "Cm", "property": "relaxed structure and formation energy", "method": {"name": "r²SCAN", "program": "dft", "known_error": "On compounds other than oxides and halides in our tests, it missed measured formation enthalpies by 0.06 eV per atom and volumes by 1.6% on average. Its competing phases and elements may have used one too. Put on one zero, their energies agreed within 0.13 meV per atom in nine of ten, but about one magnetic run in fifty ended in another state."}, "notes": ["A learned potential took the relaxation's first steps, and DFT finished it. No distortion of lower symmetry was looked for, except any that an order of spins or orbitals brings, so the crystal may be unstable against one.", "The values with spin–orbit coupling rest on a further run, with no atom moved. All the others leave it out.", "The hull is built from a list of measured and predicted phases of these elements, in the same method. Most of those were relaxed by a learned potential and then loosely by DFT, which in a few left the potential's cell as it was.", "In our tests the cohesive energies of 22 transition metals missed by 0.4 eV per atom on average, and a compound carries its elements' errors in proportion.", "A label such as S1 counts that element's sites, in the structure's order.", "The formation energy is relative to fcc Cu, hcp Cd, diamond Ge, trigonal Te and orthorhombic S₈.", "Our list of phases has no other structure of this formula, so none was compared.", "r²SCAN puts Cu's and Ag's filled d levels too high, so such a compound's gap is typically 0.6 to 1.1 eV too narrow, and can close."], "caution": "Some of these results are doubtful; see the notes after them.", "values": {"formation_energy_eV_per_atom": -0.416, "energy_above_hull_meV_per_atom": 41, "cohesive_energy_eV_per_atom": 3.4, "band_gap_eV": 0.5, "gap_is_direct": true, "least_direct_gap_eV": 0.5, "density_g_per_cm3": 5.11, "volume_Å3_per_atom": 21.77, "magnetic_order": "none", "formation_energy_with_spin_orbit_eV_per_atom": -0.414, "band_gap_with_spin_orbit_eV": 0.49, "least_direct_gap_with_spin_orbit_eV": 0.49, "dimensions_of_bonding": 3, "is_polar": true, "nearest_neighbours_Å": {"Ge–S": 2.27, "Cu–S": 2.29, "Cd–S": 2.55, "Ge–Te": 2.56}, "neighbours": {"Cu": "3 S (1 at 2.29 and 2 at 2.32 Å) and 1 Te at 2.58 Å [CuS₃Te, with angles of 99 to 121°]", "Cd": "3 S (1 at 2.55 and 2 at 2.58 Å) and 1 Te at 2.78 Å [CdS₃Te tetrahedron, angles 105 to 117°]", "Ge": "3 S (1 at 2.27 and 2 at 2.28 Å) and 1 Te at 2.56 Å [GeS₃Te tetrahedron, angles 102 to 115°]", "Te": "1 Ge at 2.56 Å, 2 Cu at 2.58 Å and 1 Cd at 2.78 Å", "S1": "1 Ge at 2.27 Å, 2 Cu at 2.29 Å and 1 Cd at 2.55 Å", "S2": "1 Ge at 2.28 Å, 2 Cu at 2.32 Å and 1 Cd at 2.58 Å"}, "shortest_distances_of_other_pairs_Å": {"Cu–Cu": 3.57, "Cu–Cd": 3.73, "Cu–Ge": 3.74, "Cd–Ge": 3.79}, "lowest_mixture_of_other_formulas": [{"formula": "Cu5Ge2S7", "space_group": "C2", "share_of_atoms": 0.583, "formation_energy_eV_per_atom": -0.427, "structure_is_by_analogy": true}, {"formula": "CdTe", "space_group": "F-43m", "share_of_atoms": 0.208, "formation_energy_eV_per_atom": -0.568, "structure_is_from": "the Materials Project"}, {"formula": "Cu2CdGeS4", "space_group": "Pmn2_1", "share_of_atoms": 0.167, "formation_energy_eV_per_atom": -0.521, "structure_is_from": "the Materials Project"}, {"formula": "GeTe", "space_group": "R-3m", "share_of_atoms": 0.042, "formation_energy_eV_per_atom": -0.066, "structure_is_from": "Alexandria"}], "energy_above_that_mixture_meV_per_atom": 41}, "structure": {"cell": {"a": 8.033, "b": 7.992, "c": 6.672, "beta": 125.58}, "sites": [["Cu", "4b", 0, 0.2234, 0], ["Cd", "2a", 0.4881, 0, 0.4547], ["Ge", "2a", 0.9656, 0, 0.4669], ["Te", "2a", 0.3575, 0, 0.7596], ["S", "2a", 0.8784, 0, 0.7346], ["S", "4b", 0.3474, 0.2754, 0.2073]], "relaxed_in": "r²SCAN", "before_relaxation": {"source": "a calculated one from the Open Quantum Materials Database", "space_group": "Cm", "cell": {"a": 8.103, "b": 8.054, "c": 6.733, "beta": 125.52}, "sites": [["Cu", "4b", 0, 0.2249, 0], ["Cd", "2a", 0.493, 0, 0.46], ["Ge", "2a", 0.9654, 0, 0.4652], ["Te", "2a", 0.3585, 0, 0.7598], ["S", "2a", 0.8817, 0, 0.7378], ["S", "4b", 0.347, 0.2739, 0.2059]]}}, "notes_on_the_results": {"notes": ["With a gap as narrow as this crystal's, r²SCAN can put the wrong valley lowest, as it does in Ge.", "Through its 1 Te and 3 S, Cu shares corners with 4 Cu (Cu–S/Te–Cu 102 to 121°), 4 Cd and 4 Ge. Through its 1 Te and 3 S, Cd shares corners with 8 Cu and 4 Ge. Through its 1 Te and 3 S, Ge shares corners with 8 Cu and 4 Cd.", "No moments survive from a start with parallel spins.", "The band gap is direct, at Γ."]}, "run_times": {"relaxation_and_ground_state": ["The learned potential PET-MAD, first guess at the structure, which DFT may not use (8 atoms): 12 s on 4 vCPUs (Intel Xeon).", "r²SCAN single point, 4 runs (8 atoms): from 8 s (75 k-points) to 26 s (256 k-points) on 4 vCPUs, summing to 64 s.", "r²SCAN relaxation (8 atoms, 5×5×5 k-mesh, 6 steps): 13 s on 16 vCPUs (Intel Xeon).", "r²SCAN single point with band energies, 2 runs (8 atoms, 128 k-points): 19 s (bands at 5 k-points) and 24 s (bands at 186 k-points) on 4 vCPUs.", "r²SCAN+SOC single point with band energies (8 atoms, 75 k-points, bands at 9 k-points): 27 s on 4 vCPUs (AMD EPYC 9R45).", "Together these used 13 vCPU-minutes."]}}